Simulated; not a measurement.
{"material": "amorphous SiO₂/largely crystalline HfO₂ with an oxide layer of 75% Lu and 25% Nb", "family": "dipole layers between amorphous silica and largely crystalline hafnia", "design": {"dopant": "Lu", "codopant": "Nb", "share": 25}, "added_cations_1e14_per_cm2": {"Lu": 5.44, "Nb": 1.81}, "method": "Learned potentials made this structure. NEP89 quenched the two films, and PET-MAD relaxed them, and then, with every mass set to 25 u, melted the middle of the stack at 5000 K, held it at 3200 K for 4.5 ps, cooled it to 1400 K in 9 ps and then to 100 K, and relaxed it. r²SCAN at 500 eV (PAW, Γ point, dipole correction) then relaxed it for up to 12 steps, towards 0.12 eV/Å. Atoms tagged 0 stayed where the potentials put them, and those tagged 2 moved as one body. The undoped stacks' and crystalline oxides' values were calculated beforehand in the DFT code, with the same PAW files. A threshold shift is the vacuum step of a blank, which is the same stack with a layer of HfO₂, less this stack's.", "check_against_measurements": "This method missed its check: for six elements, differences between mean shifts were 0.32 V off, where 0.25 was allowed and predicting no change gives 0.44. That supports a large change's direction, and not its size. The other quantities are unchecked. No measured shift was compared for Lu. No measured shift was compared for Nb.", "limits": "There is no silicon channel, gate metal or fixed charge, and the layer was put at the interface by hand. The potentials have no explicit long-range electrostatics. PET-MAD's energies favour large dipoles more than r²SCAN's do, so it probably exaggerates differences between layers. The slab's free faces can set its gap. The melt's height is fixed by an assumed volume for each oxide, which the added thickness mostly repeats.", "note": "This is one small glass. Its step scatters from glass to glass by 0.6 to 1.2 V, depending on the layer, so only the mean of many is a prediction. A state's shares are as the DFT code divides it among the atoms, and another division would give other shares.", "zero_of_the_shifts": "The blank only adds HfO₂ to HfO₂, which should shift nothing, yet its vacuum step lies 0.26 ± 0.05 V from that of the stack with no layer, for an unknown cause. So the zero of these shifts is unsure by about that much, and those from the blank were mostly more negative than the measured ones. This layer's mean shift is negative from the blank and positive from the stack with no layer, so the calculation doesn't show which way it moves a threshold.", "threshold_shift_of_all_cells_V": {"mean": -0.088, "standard_error": 0.078, "cells": 126, "mean_from_the_stack_with_no_layer": 0.186}, "r2SCAN": {"vacuum_step_hafnia_less_silica_eV": -1.172, "slab_gap_eV": 3.709, "highest_filled_state_shares": {"O": 0.94, "Si": 0.0, "Hf": 0.04, "Lu": 0.01, "Nb": 0.0}, "lowest_empty_state_shares": {"O": 0.33, "Si": 0.02, "Hf": 0.02, "Lu": 0.02, "Nb": 0.61}, "threshold_shift_V": -0.454, "largest_force_left_eV_per_angstrom": 0.077, "dopants": {"Lu": {"effective_coordination_number": 4.83, "oxygen_bond_angstrom": 2.167, "share_of_its_oxygens_on_Si": 0.46, "share_of_its_oxygens_on_Hf": 0.57}, "Nb": {"effective_coordination_number": 3.71, "oxygen_bond_angstrom": 1.861, "share_of_its_oxygens_on_Si": 0.5, "share_of_its_oxygens_on_Hf": 0.12}}, "Si_O_Si_bridges": 40, "oxygens_on_one_Si": 17, "O_O_bonds": 0}, "structure_from_the_learned_potentials": {"cell_angstrom": [10.5, 10.5, 29.0], "elements": "O Si O O O O O O O O O O O Si Si Si O O Si Si O O O O Si Si O Si Si O Si O Si O O O O Si O Si Si O O O Si O O O O O Si O O O O O O O Si O Si O Si O O Si Si Si Si O O O O Hf O O O Hf O O O Hf O O Hf O O Hf Hf O O Hf O O O O Hf O O O O Hf Hf O Hf O Hf Hf O Hf O O O Hf O O Hf O O Hf O O O Hf Hf O Hf O O O O Hf Hf O O Hf O O O O O Hf O O O Lu O O Lu O O O O O Lu O Lu O Lu O O O Nb O Nb Lu", "tags": "1001100011101111001100100000111001101100011111010110100111100001110011001211212221112211222111111221212222212112122211212211211122122112211122211111111111111111111111", "positions_angstrom": [[8.197, 7.376, 12.4], [8.002, 7.991, 5.891], [7.133, 3.147, 7.262], [8.02, 6.409, 9.114], [1.652, 7.067, 13.21], [8.863, 3.274, 5.354], [6.727, 7.056, 5.504], [1.797, 2.548, 8.341], [10.04, 6.175, 11.115], [4.208, 4.846, 10.134], [3.459, 7.593, 9.812], [3.029, 1.208, 6.427], [7.417, 10.308, 12.542], [6.207, 0.785, 12.957], [0.515, 4.9, 11.052], [1.296, 8.62, 13.164], [7.755, 9.486, 5.229], [6.931, 1.698, 5.005], [5.45, 5.074, 11.152], [4.013, 9.371, 12.068], [6.109, 5.636, 7.637], [7.339, 0.576, 7.365], [1.933, 5.614, 10.776], [2.779, 5.827, 8.242], [5.842, 5.8, 6.05], [6.678, 1.872, 8.132], [9.803, 2.257, 7.81], [6.895, 0.259, 5.806], [4.461, 8.763, 9.234], [6.312, 1.549, 14.381], [2.005, 3.733, 16.88], [10.271, 7.116, 8.022], [10.006, 3.238, 6.491], [3.395, 2.893, 16.346], [6.71, 4.12, 10.839], [5.298, 10.439, 5.809], [5.987, 6.467, 10.544], [7.128, 2.6, 11.074], [10.113, 4.796, 6.937], [2.876, 5.554, 6.643], [8.895, 7.682, 8.68], [7.132, 1.834, 9.653], [8.46, 2.27, 11.838], [4.608, 7.937, 12.573], [9.456, 7.614, 11.493], [2.472, 0.294, 19.049], [8.03, 8.326, 7.475], [0.119, 3.84, 9.902], [1.516, 6.285, 6.058], [4.864, 10.375, 13.063], [7.034, 2.292, 15.68], [4.183, 9.732, 7.974], [5.841, 2.033, 11.976], [0.881, 2.665, 5.842], [4.234, 6.1, 5.919], [9.177, 8.496, 10.078], [2.433, 9.478, 12.306], [4.562, 9.707, 10.571], [3.104, 5.989, 9.766], [3.01, 3.944, 6.449], [10.464, 6.344, 6.598], [6.355, 4.455, 5.234], [4.367, 0.51, 7.012], [0.58, 4.112, 12.492], [0.154, 1.177, 10.065], [6.429, 6.565, 8.961], [2.219, 2.569, 6.761], [7.271, 3.165, 5.649], [0.34, 2.414, 9.09], [5.799, 8.035, 8.693], [9.401, 7.14, 5.592], [5.075, 1.674, 7.915], [9.07, 7.812, 18.344], [9.15, 10.044, 23.567], [4.01, 10.144, 16.738], [0.357, 10.219, 20.182], [5.649, 8.581, 22.174], [9.201, 3.934, 19.862], [2.149, 0.804, 21.987], [2.15, 3.329, 22.176], [7.4, 0.838, 23.943], [7.384, 6.723, 18.576], [2.798, 2.466, 13.388], [0.227, 1.172, 13.204], [7.398, 7.462, 22.464], [3.898, 6.089, 23.935], [5.858, 6.325, 17.189], [5.764, 9.35, 20.101], [2.15, 10.046, 23.569], [3.901, 8.897, 23.995], [9.148, 0.798, 21.984], [2.113, 9.457, 16.421], [7.561, 10.263, 20.298], [6.172, 8.507, 18.326], [0.882, 3.109, 15.572], [6.098, 3.639, 15.645], [7.506, 1.236, 18.814], [3.9, 0.838, 23.939], [2.15, 8.579, 22.176], [0.79, 4.97, 16.872], [5.65, 6.055, 21.982], [2.299, 4.055, 19.957], [3.899, 2.214, 22.468], [9.149, 3.324, 22.179], [5.65, 4.798, 23.564], [7.396, 3.648, 23.994], [3.898, 7.465, 22.466], [4.748, 4.68, 16.883], [7.398, 8.896, 23.99], [2.056, 9.078, 19.935], [2.939, 4.844, 17.843], [0.401, 3.645, 23.994], [7.266, 5.123, 19.818], [5.65, 10.047, 23.567], [9.151, 8.576, 22.176], [0.397, 6.086, 23.944], [9.188, 9.126, 19.915], [1.739, 2.804, 18.253], [9.153, 6.048, 21.983], [0.441, 1.149, 18.704], [2.144, 6.053, 21.985], [3.9, 3.648, 23.993], [0.318, 2.547, 20.378], [5.188, 8.452, 16.546], [0.399, 7.459, 22.469], [8.929, 5.24, 17.991], [5.52, 4.11, 20.188], [5.426, 3.417, 18.32], [0.4, 8.895, 23.995], [7.399, 6.089, 23.935], [7.441, 2.62, 20.326], [2.149, 4.797, 23.567], [7.398, 2.211, 22.469], [10.404, 8.784, 12.247], [3.931, 8.42, 20.353], [0.4, 2.21, 22.468], [5.649, 3.331, 22.173], [9.142, 0.108, 18.431], [1.021, 0.486, 16.892], [9.229, 2.68, 18.291], [5.652, 0.805, 21.987], [9.15, 4.796, 23.567], [0.397, 0.836, 23.939], [1.738, 8.263, 18.032], [5.534, 0.558, 19.113], [9.538, 0.479, 11.624], [7.361, 7.754, 20.373], [3.854, 4.968, 15.078], [6.649, 8.379, 13.152], [8.578, 2.694, 15.498], [0.476, 5.004, 19.76], [6.466, 8.543, 15.156], [0.422, 7.725, 20.317], [6.773, 1.356, 16.934], [4.628, 3.332, 14.01], [3.915, 5.202, 20.15], [3.942, 1.511, 18.106], [3.526, 7.769, 15.681], [0.36, 6.592, 18.355], [4.956, 5.026, 12.682], [3.833, 2.622, 20.31], [1.22, 9.223, 14.649], [1.039, 2.701, 13.676], [8.992, 5.398, 15.263], [9.501, 4.207, 16.374], [3.515, 6.612, 13.884]]}, "structure_after_r2SCAN": {"cell_angstrom": [10.5, 10.5, 29.0], "elements": "O Si O O O O O O O O O O O Si Si Si O O Si Si O O O O Si Si O Si Si O Si O Si O O O O Si O Si Si O O O Si O O O O O Si O O O O O O O Si O Si O Si O O Si Si Si Si O O O O Hf O O O Hf O O O Hf O O Hf O O Hf Hf O O Hf O O O O Hf O O O O Hf Hf O Hf O Hf Hf O Hf O O O Hf O O Hf O O Hf O O O Hf Hf O Hf O O O O Hf Hf O O Hf O O O O O Hf O O O Lu O O Lu O O O O O Lu O Lu O Lu O O O Nb O Nb Lu", "tags": "1001100011101111001100100000111001101100011111010110100111100001110011001211212221112211222111111221212222212112122211212211211122122112211122211111111111111111111111", "positions_angstrom": [[8.283, 7.354, 12.427], [8.002, 7.991, 5.891], [7.133, 3.147, 7.262], [8.031, 6.4, 9.102], [1.715, 7.032, 13.189], [8.863, 3.274, 5.354], [6.727, 7.056, 5.504], [1.797, 2.548, 8.341], [10.106, 6.166, 11.089], [4.276, 4.846, 10.094], [3.481, 7.579, 9.814], [3.029, 1.208, 6.427], [7.467, 10.282, 12.541], [6.258, 0.759, 12.96], [0.56, 4.87, 11.064], [1.36, 8.585, 13.158], [7.755, 9.486, 5.229], [6.931, 1.698, 5.005], [5.491, 5.073, 11.147], [4.077, 9.334, 12.076], [6.109, 5.636, 7.637], [7.339, 0.576, 7.365], [1.996, 5.549, 10.782], [2.779, 5.827, 8.242], [5.842, 5.8, 6.05], [6.678, 1.872, 8.132], [9.803, 2.257, 7.81], [6.895, 0.259, 5.806], [4.475, 8.757, 9.23], [6.375, 1.501, 14.387], [2.039, 3.638, 16.914], [10.271, 7.116, 8.022], [10.006, 3.238, 6.491], [3.426, 2.811, 16.372], [6.755, 4.119, 10.861], [5.298, 10.439, 5.809], [6.028, 6.473, 10.556], [7.166, 2.596, 11.076], [10.113, 4.796, 6.937], [2.876, 5.554, 6.643], [8.895, 7.682, 8.68], [7.128, 1.837, 9.651], [8.507, 2.252, 11.816], [4.672, 7.907, 12.597], [9.518, 7.595, 11.489], [2.502, 0.195, 19.106], [8.03, 8.326, 7.475], [0.134, 3.823, 9.912], [1.516, 6.285, 6.058], [4.916, 10.35, 13.068], [7.077, 2.216, 15.712], [4.183, 9.732, 7.974], [5.892, 2.011, 11.984], [0.881, 2.665, 5.842], [4.234, 6.1, 5.919], [9.186, 8.482, 10.086], [2.497, 9.443, 12.297], [4.617, 9.678, 10.578], [3.14, 5.97, 9.761], [3.01, 3.944, 6.449], [10.464, 6.344, 6.598], [6.355, 4.455, 5.234], [4.367, 0.51, 7.012], [0.631, 4.083, 12.502], [0.175, 1.157, 10.049], [6.439, 6.561, 8.959], [2.219, 2.569, 6.761], [7.271, 3.165, 5.649], [0.343, 2.409, 9.088], [5.812, 8.03, 8.69], [9.401, 7.14, 5.592], [5.075, 1.674, 7.915], [9.085, 7.706, 18.394], [9.171, 9.907, 23.6], [4.035, 10.038, 16.79], [0.382, 10.1, 20.219], [5.671, 8.443, 22.206], [9.225, 3.814, 19.894], [2.171, 0.666, 22.02], [2.172, 3.192, 22.208], [7.422, 0.7, 23.975], [7.4, 6.625, 18.614], [2.857, 2.414, 13.397], [0.284, 1.142, 13.186], [7.42, 7.325, 22.496], [3.92, 5.951, 23.967], [5.866, 6.244, 17.222], [5.78, 9.246, 20.143], [2.172, 9.908, 23.601], [3.922, 8.759, 24.027], [9.169, 0.661, 22.016], [2.152, 9.358, 16.439], [7.574, 10.155, 20.336], [6.191, 8.417, 18.362], [0.924, 3.052, 15.571], [6.136, 3.559, 15.69], [7.523, 1.121, 18.845], [3.922, 0.701, 23.971], [2.172, 8.441, 22.209], [0.843, 4.89, 16.908], [5.672, 5.917, 22.014], [2.332, 3.94, 19.992], [3.921, 2.076, 22.5], [9.171, 3.186, 22.211], [5.671, 4.66, 23.596], [7.418, 3.511, 24.026], [3.92, 7.327, 22.498], [4.772, 4.588, 16.924], [7.42, 8.759, 24.023], [2.081, 8.969, 19.968], [2.974, 4.736, 17.898], [0.423, 3.508, 24.026], [7.286, 5.013, 19.839], [5.672, 9.91, 23.6], [9.173, 8.438, 22.208], [0.419, 5.949, 23.976], [9.206, 9.025, 19.965], [1.745, 2.705, 18.275], [9.175, 5.91, 22.015], [0.463, 1.033, 18.738], [2.166, 5.915, 22.017], [3.922, 3.51, 24.026], [0.338, 2.419, 20.41], [5.23, 8.355, 16.574], [0.421, 7.321, 22.501], [8.945, 5.138, 18.001], [5.552, 3.984, 20.225], [5.441, 3.317, 18.349], [0.422, 8.758, 24.027], [7.421, 5.952, 23.967], [7.458, 2.502, 20.362], [2.171, 4.659, 23.599], [7.42, 2.073, 22.501], [10.484, 8.758, 12.221], [3.952, 8.306, 20.388], [0.422, 2.073, 22.5], [5.671, 3.193, 22.205], [9.164, -0.006, 18.48], [1.068, 0.376, 16.931], [9.245, 2.57, 18.333], [5.674, 0.667, 22.019], [9.171, 4.658, 23.6], [0.419, 0.698, 23.971], [1.77, 8.159, 18.053], [5.556, 0.453, 19.145], [9.571, 0.44, 11.624], [7.374, 7.64, 20.406], [3.911, 4.908, 15.099], [6.721, 8.348, 13.188], [8.619, 2.618, 15.53], [0.494, 4.881, 19.796], [6.521, 8.468, 15.199], [0.452, 7.609, 20.351], [6.814, 1.263, 16.952], [4.688, 3.288, 14.017], [3.952, 5.081, 20.196], [3.965, 1.401, 18.135], [3.575, 7.696, 15.676], [0.375, 6.495, 18.409], [4.975, 5.001, 12.671], [3.854, 2.509, 20.337], [1.281, 9.184, 14.638], [1.101, 2.662, 13.679], [9.095, 5.325, 15.259], [9.558, 4.137, 16.389], [3.573, 6.55, 13.888]]}, "run_times": ["melt and quench of 2 cells with the learned potential PET-MAD, 64 runs (166 atoms): 3,004 to 6,030 s each on 4 vCPUs (AMD EPYC).", "r²SCAN relaxation, 127 runs (166 atoms): 113 to 1,209 s each on 16 vCPUs (AMD EPYC, Intel Xeon).", "HSE06 single point, 4 runs (166 atoms): 428 to 587 s each on 16 vCPUs (AMD EPYC)."]}